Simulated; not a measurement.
{"formula": "RbFeTc2O8", "space_group": "P-3m1", "property": "magnetic ground state among collinear orders", "method": {"name": "r²SCAN+U (U = 2.5 eV on Fe)", "program": "dft", "known_error": "On oxides and halides with a U in our tests, it told rightly whether a magnet has a net moment or is an antiferromagnet in 158 of 184, missed measured ordered moments by 0.3 μB on average, and gave an order to 10 of 11 that really have none. Its competing phases and elements may have used any of our builds. Put on one zero, their energies agreed within 0.13 meV per atom in nine of ten, but about one magnetic run in fifty ended in another state."}, "notes": ["The moments are spins alone, and a site's is that within a sphere whose radius is about 0.4 of its atom's shortest bond.", "A label such as O1 counts that element's sites, in the structure's order."], "caution": "Some of these results are doubtful; see the notes after them.", "values": {"magnetic_order": "ferromagnetic", "kind_of_order_is_decided_in_this_method": false, "net_moment_μB_per_formula_unit": 3.0, "magnetisation_T": 0.17, "site_moments_μB": {"Fe": 3.46, "Tc": -0.19, "O1": -0.05}, "spin_polarisation_at_fermi_level_percent": -100, "whole_band_gap_of_the_insulating_spin_eV": 3.27, "list_of_orders": [{"order": "parallel spins", "energy_meV_per_magnetic_atom": 0}, {"order": "spins opposed in none of the Fe–Fe pairs at 5.75 Å and all at 7.37 Å", "energy_meV_per_magnetic_atom": 2.3}, {"order": "spins opposed in 2/3 of the Fe–Fe pairs at 5.75 Å and all at 7.37 Å", "energy_meV_per_magnetic_atom": 97}, {"order": "spins opposed in 2/3 of the Fe–Fe pairs at 5.75 Å and none at 7.37 Å", "energy_meV_per_magnetic_atom": 99}]}, "structure": {"cell": {"a": 5.748, "c": 7.368}, "sites": [["Rb", "1a", 0, 0, 0], ["Fe", "1b", 0, 0, 0.5], ["Tc", "2d", "1/3", "2/3", 0.2607], ["O", "2d", "1/3", "2/3", 0.0272], ["O", "6i", 0.1676, 0.8324, 0.3374]], "relaxed_in": "r²SCAN+U (U = 2.5 eV on Fe)", "starting_structure": "a calculated one from the Alexandria database"}, "ground_state": {"method": "r²SCAN+U", "program": "dft", "energy_above_hull_meV_per_atom": 94}, "notes_on_the_results": {"notes": ["By their coarse meshes of k-points, the list's energies can be several meV off.", "The polarisation is averaged over about 0.1 eV, and is negative since it favours the minority spin.", "The magnetic order is undecided, since the lowest states are too close to rank with confidence. One of them has opposed spins and no net moment, and the values are for another. The pairs that O bridges at over 140° are Fe–O–Tc at 3.76 Å (163°), all opposed.", "This is the lowest state found from 21 collinear starts. The list's distances and energies, per Fe, are from rougher runs with fewer k-points, on one structure close to the final one. With the two compared states relaxed and with the full k-points, the best other state lies 2.3 meV per Fe higher.", "The electrons with a U may settle in several states, and this is the lowest that a search found in this cell.", "It is a half-metal, with its gap in the majority spin.", "The crystal comes out as a metal with its U, which suits insulators: a U favours moments, and an order of charges or orbitals that would open a gap can be missed."]}}